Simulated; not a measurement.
{"material": "amorphous SiO₂/largely crystalline HfO₂ with an oxide layer of 75% Zr and 25% Sr", "family": "dipole layers between amorphous silica and largely crystalline hafnia", "design": {"dopant": "Sr", "codopant": "Zr", "share": 75}, "added_cations_1e14_per_cm2": {"Sr": 1.81, "Zr": 5.44}, "method": "Learned potentials made this structure. NEP89 quenched the two films, and PET-MAD relaxed them, and then, with every mass set to 25 u, melted the middle of the stack at 5000 K, held it at 3200 K for 4.5 ps, cooled it to 1400 K in 9 ps and then to 100 K, and relaxed it. r²SCAN at 500 eV (PAW, Γ point, dipole correction) then relaxed it for up to 12 steps, towards 0.12 eV/Å. Atoms tagged 0 stayed where the potentials put them, and those tagged 2 moved as one body. The undoped stacks' and crystalline oxides' values were calculated beforehand in the DFT code, with the same PAW files. A threshold shift is the vacuum step of a blank, which is the same stack with a layer of HfO₂, less this stack's.", "check_against_measurements": "This method missed its check: for six elements, differences between mean shifts were 0.32 V off, where 0.25 was allowed and predicting no change gives 0.44. That supports a large change's direction, and not its size. The other quantities are unchecked. Measured with Sr alone, in other stacks: the most negative of five caps of unknown dose (Kirsch et al., Applied Physics Letters, 2008), whose shifts were 0.25 to 0.6 V in size (Sivasubramani et al., VLSI Symposium 2007). No measured shift was compared for Zr.", "limits": "There is no silicon channel, gate metal or fixed charge, and the layer was put at the interface by hand. The potentials have no explicit long-range electrostatics. PET-MAD's energies favour large dipoles more than r²SCAN's do, so it probably exaggerates differences between layers. The slab's free faces can set its gap. The melt's height is fixed by an assumed volume for each oxide, which the added thickness mostly repeats.", "note": "This is one small glass. Its step scatters from glass to glass by 0.6 to 1.2 V, depending on the layer, so only the mean of many is a prediction. A state's shares are as the DFT code divides it among the atoms, and another division would give other shares.", "zero_of_the_shifts": "The blank only adds HfO₂ to HfO₂, which should shift nothing, yet its vacuum step lies 0.26 ± 0.05 V from that of the stack with no layer, for an unknown cause. So the zero of these shifts is unsure by about that much, and those from the blank were mostly more negative than the measured ones.", "threshold_shift_of_all_cells_V": {"mean": -0.429, "standard_error": 0.064, "cells": 127, "mean_from_the_stack_with_no_layer": -0.161}, "r2SCAN": {"vacuum_step_hafnia_less_silica_eV": 0.465, "slab_gap_eV": 3.554, "highest_filled_state_shares": {"O": 0.95, "Si": 0.0, "Hf": 0.05, "Zr": 0.0, "Sr": 0.0}, "lowest_empty_state_shares": {"O": 0.61, "Si": 0.36, "Hf": 0.0, "Zr": 0.01, "Sr": 0.02}, "threshold_shift_V": -2.083, "largest_force_left_eV_per_angstrom": 0.109, "dopants": {"Sr": {"effective_coordination_number": 5.92, "oxygen_bond_angstrom": 2.651, "share_of_its_oxygens_on_Si": 0.69, "share_of_its_oxygens_on_Hf": 0.25}, "Zr": {"effective_coordination_number": 4.72, "oxygen_bond_angstrom": 2.031, "share_of_its_oxygens_on_Si": 0.42, "share_of_its_oxygens_on_Hf": 0.54}}, "Si_O_Si_bridges": 41, "oxygens_on_one_Si": 14, "O_O_bonds": 0}, "structure_from_the_learned_potentials": {"cell_angstrom": [10.5, 10.5, 29.0], "elements": "O O O O O O Si Si O Si Si O Si Si O O O Si O O O O O Si O Si O O O O O O Si O O Si Si Si O Si O O O O Si O O O Si O O Si Si Si O Si O O O Si O Si O O O Si O O O Si O O O Hf O Hf O O Hf O O O O O Hf Hf O O O O O O Hf O Hf O O O O Hf O O O O O O Hf Hf Hf Hf O O Hf O O O Hf Hf O O O Hf O O O Hf Hf Hf O Hf O O O Hf Hf O O Hf O O O O O Hf O Zr Zr O Sr O O Sr Zr O O Zr O O Zr Zr O O O O O O", "tags": "0100101101011100000011111000011001011101100101010000111000100011111111112112211222121222121121121111222111121211222221222121222221211211121121111111111111111111111111", "positions_angstrom": [[6.141, 8.973, 7.32], [3.454, 6.265, 12.872], [9.391, 1.949, 9.079], [10.166, 5.298, 6.273], [0.459, 7.54, 9.783], [6.963, 2.756, 8.432], [8.365, 3.207, 9.206], [2.751, 9.247, 11.886], [1.742, 6.793, 5.501], [5.023, 8.721, 10.342], [8.683, 5.002, 6.88], [8.59, 0.421, 11.118], [7.758, 3.335, 12.382], [6.112, 1.907, 14.363], [5.403, 3.307, 6.474], [3.148, 7.397, 7.678], [1.824, 9.548, 8.002], [3.17, 6.574, 6.274], [3.683, 3.306, 8.452], [4.172, 9.455, 9.069], [6.524, 9.17, 10.69], [6.652, 2.19, 12.775], [9.17, 6.066, 11.265], [3.43, 3.784, 10.063], [4.766, 7.121, 10.213], [0.199, 6.823, 6.024], [8.494, 9.266, 6.596], [4.538, 7.1, 5.545], [6.724, 8.22, 5.024], [2.966, 2.422, 10.809], [2.536, 7.893, 11.046], [7.877, 6.436, 6.658], [0.592, 8.653, 8.59], [2.585, 5.139, 10.416], [10.077, 9.801, 9.073], [9.051, 0.41, 9.582], [10.38, 7.126, 11.244], [0.028, 2.637, 13.708], [7.638, 0.006, 8.834], [7.676, 6.118, 11.856], [5.489, 0.421, 14.338], [3.407, 5.007, 6.525], [8.854, 4.558, 8.453], [0.963, 6.275, 12.093], [5.357, 8.448, 5.962], [7.268, 4.819, 12.751], [4.016, 9.436, 6.304], [3.11, 1.231, 13.189], [8.147, 7.855, 5.814], [7.968, 3.675, 6.194], [6.979, 1.038, 6.486], [7.304, 10.127, 7.307], [2.178, 1.48, 11.937], [5.469, 5.689, 9.926], [10.494, 1.656, 15.014], [4.506, 4.257, 7.441], [0.11, 7.644, 7.426], [5.345, 5.358, 8.354], [7.35, 7.414, 12.745], [3.329, 9.028, 7.753], [9.567, 7.525, 5.046], [6.842, 2.643, 6.822], [7.891, 3.241, 10.753], [0.777, 2.143, 12.353], [4.324, 9.583, 11.572], [0.288, 5.273, 15.239], [4.909, 4.279, 10.601], [2.667, 8.976, 13.489], [6.943, 5.926, 10.42], [2.497, 6.326, 11.604], [9.881, 8.49, 11.94], [1.872, 10.489, 11.304], [10.343, 3.6, 23.974], [3.321, 9.252, 18.488], [6.795, 7.807, 20.026], [10.342, 10.291, 22.449], [5.092, 9.172, 22.161], [6.771, 5.296, 20.24], [5.062, 6.689, 19.794], [5.091, 6.45, 21.962], [5.092, 3.921, 22.152], [6.84, 3.601, 23.971], [1.477, 2.733, 18.2], [8.592, 9.176, 22.156], [5.108, 1.468, 19.756], [6.842, 5.039, 22.442], [10.344, 6.407, 23.914], [10.34, 1.157, 23.926], [6.991, 0.028, 20.096], [1.591, 9.171, 22.157], [1.595, 5.268, 18.548], [9.485, 5.993, 14.772], [1.591, 7.698, 23.546], [3.325, 0.007, 20.262], [3.292, 4.07, 18.688], [8.593, 3.926, 22.16], [3.345, 7.853, 20.004], [1.594, 0.043, 18.346], [3.312, 2.537, 20.026], [6.7, 9.239, 18.493], [5.1, 1.2, 21.965], [8.592, 6.453, 21.959], [3.339, 8.847, 23.976], [10.365, 7.863, 20.192], [2.789, 1.183, 16.047], [4.845, 5.399, 18.21], [3.142, 7.222, 14.705], [1.592, 2.452, 23.55], [8.592, 6.805, 19.875], [5.091, 7.7, 23.548], [3.396, 5.316, 20.346], [4.848, 6.362, 15.241], [10.344, 5.037, 22.442], [3.342, 6.404, 23.918], [1.596, 6.448, 21.96], [10.34, 8.848, 23.973], [3.342, 10.285, 22.448], [10.423, 9.273, 18.72], [6.841, 6.407, 23.917], [6.842, 8.849, 23.974], [8.593, 1.205, 21.965], [1.594, 1.385, 19.851], [1.594, 3.918, 22.156], [0.124, 4.323, 16.583], [3.343, 3.598, 23.973], [3.343, 5.037, 22.443], [8.591, 7.703, 23.544], [5.093, 2.453, 23.547], [3.344, 1.156, 23.917], [8.653, 1.474, 19.753], [1.588, 1.198, 21.968], [8.665, 5.471, 18.404], [8.62, 2.921, 18.276], [6.842, 10.291, 22.45], [10.28, 4.162, 18.667], [5.021, 0.082, 18.3], [1.528, 8.071, 18.257], [8.592, 2.453, 23.551], [7.374, 1.892, 15.37], [9.156, 0.345, 17.923], [6.846, 1.158, 23.925], [3.08, 3.999, 16.562], [1.6, 6.241, 15.315], [1.593, 6.733, 19.875], [5.117, 2.941, 18.24], [4.994, 4.57, 16.045], [1.575, 2.707, 16.205], [6.849, 4.688, 16.585], [5.9, 1.16, 10.609], [9.077, 3.032, 13.19], [8.516, 9.889, 14.131], [7.531, 6.938, 15.54], [8.154, 9.28, 12.328], [6.877, 2.516, 20.033], [7.192, 9.514, 16.517], [6.934, 4.073, 18.563], [10.315, 0.048, 20.308], [0.874, 3.932, 14.295], [3.597, 10.493, 14.793], [8.459, 0.368, 15.903], [5.107, 3.093, 14.696], [10.368, 2.59, 20.085], [5.08, 8.068, 18.208], [10.312, 5.348, 20.353], [8.646, 8.261, 18.341], [3.417, 8.841, 15.978]]}, "structure_after_r2SCAN": {"cell_angstrom": [10.5, 10.5, 29.0], "elements": "O O O O O O Si Si O Si Si O Si Si O O O Si O O O O O Si O Si O O O O O O Si O O Si Si Si O Si O O O O Si O O O Si O O Si Si Si O Si O O O Si O Si O O O Si O O O Si O O O Hf O Hf O O Hf O O O O O Hf Hf O O O O O O Hf O Hf O O O O Hf O O O O O O Hf Hf Hf Hf O O Hf O O O Hf Hf O O O Hf O O O Hf Hf Hf O Hf O O O Hf Hf O O Hf O O O O O Hf O Zr Zr O Sr O O Sr Zr O O Zr O O Zr Zr O O O O O O", "tags": "0100101101011100000011111000011001011101100101010000111000100011111111112112211222121222121121121111222111121211222221222121222221211211121121111111111111111111111111", "positions_angstrom": [[6.141, 8.973, 7.32], [3.508, 6.232, 12.849], [9.391, 1.949, 9.079], [10.166, 5.298, 6.273], [0.502, 7.531, 9.768], [6.963, 2.756, 8.432], [8.368, 3.205, 9.199], [2.783, 9.217, 11.89], [1.742, 6.793, 5.501], [5.049, 8.711, 10.324], [8.683, 5.002, 6.88], [8.6, 0.434, 11.115], [7.835, 3.38, 12.356], [6.221, 1.87, 14.288], [5.403, 3.307, 6.474], [3.148, 7.397, 7.678], [1.824, 9.548, 8.002], [3.17, 6.574, 6.274], [3.683, 3.306, 8.452], [4.172, 9.455, 9.069], [6.544, 9.163, 10.653], [6.763, 2.211, 12.726], [9.195, 6.081, 11.223], [3.478, 3.758, 10.068], [4.766, 7.114, 10.185], [0.199, 6.823, 6.024], [8.494, 9.266, 6.596], [4.538, 7.1, 5.545], [6.724, 8.22, 5.024], [3.101, 2.352, 10.784], [2.555, 7.863, 11.06], [7.877, 6.436, 6.658], [0.592, 8.653, 8.59], [2.61, 5.09, 10.43], [10.077, 9.801, 9.073], [9.049, 0.411, 9.583], [10.422, 7.118, 11.234], [0.145, 2.691, 13.578], [7.638, 0.006, 8.834], [7.714, 6.146, 11.849], [5.63, 0.37, 14.156], [3.407, 5.007, 6.525], [8.854, 4.558, 8.453], [0.986, 6.235, 12.072], [5.357, 8.448, 5.962], [7.311, 4.846, 12.741], [4.016, 9.436, 6.304], [3.132, 1.228, 13.18], [8.147, 7.855, 5.814], [7.968, 3.675, 6.194], [6.979, 1.038, 6.486], [7.304, 10.127, 7.307], [2.24, 1.452, 11.895], [5.492, 5.69, 9.928], [10.661, 1.687, 14.856], [4.506, 4.257, 7.441], [0.11, 7.644, 7.426], [5.345, 5.358, 8.354], [7.405, 7.45, 12.72], [3.329, 9.028, 7.753], [9.567, 7.525, 5.046], [6.842, 2.643, 6.822], [7.921, 3.291, 10.732], [0.849, 2.193, 12.199], [4.349, 9.56, 11.56], [0.436, 5.276, 15.107], [4.953, 4.272, 10.594], [2.742, 8.959, 13.493], [6.959, 5.956, 10.418], [2.524, 6.293, 11.607], [9.959, 8.494, 11.919], [1.913, 10.458, 11.294], [10.509, 3.568, 23.787], [3.481, 9.207, 18.294], [6.97, 7.789, 19.861], [10.507, 10.259, 22.261], [5.258, 9.14, 21.974], [6.947, 5.272, 20.052], [5.235, 6.658, 19.62], [5.257, 6.418, 21.775], [5.258, 3.889, 21.965], [7.005, 3.569, 23.784], [1.623, 2.692, 18.022], [8.757, 9.144, 21.969], [5.249, 1.433, 19.583], [7.007, 5.007, 22.255], [10.51, 6.375, 23.727], [10.505, 1.125, 23.738], [7.152, 0.004, 19.928], [1.756, 9.139, 21.97], [1.747, 5.218, 18.381], [9.647, 6.028, 14.644], [1.756, 7.666, 23.358], [3.496, -0.013, 20.068], [3.449, 4.04, 18.531], [8.758, 3.894, 21.972], [3.51, 7.818, 19.801], [1.748, -0.016, 18.179], [3.459, 2.512, 19.854], [6.851, 9.224, 18.345], [5.265, 1.168, 21.777], [8.757, 6.421, 21.772], [3.504, 8.815, 23.789], [10.514, 7.831, 20.009], [2.954, 1.158, 15.998], [5.028, 5.349, 18.034], [3.292, 7.209, 14.686], [1.757, 2.42, 23.363], [8.746, 6.758, 19.695], [5.257, 7.668, 23.361], [3.566, 5.294, 20.155], [4.995, 6.361, 15.173], [10.509, 5.005, 22.255], [3.508, 6.372, 23.73], [1.762, 6.416, 21.772], [10.506, 8.816, 23.786], [3.507, 10.253, 22.26], [10.583, 9.218, 18.55], [7.006, 6.375, 23.73], [7.008, 8.817, 23.787], [8.758, 1.174, 21.778], [1.752, 1.337, 19.674], [1.759, 3.887, 21.968], [0.258, 4.29, 16.414], [3.508, 3.566, 23.786], [3.508, 5.005, 22.256], [8.756, 7.671, 23.357], [5.259, 2.421, 23.36], [3.51, 1.124, 23.73], [8.814, 1.445, 19.607], [1.753, 1.167, 21.78], [8.802, 5.445, 18.184], [8.776, 2.871, 18.101], [7.008, 10.259, 22.262], [10.429, 4.118, 18.497], [5.184, 0.042, 18.125], [1.678, 8.012, 18.07], [8.758, 2.421, 23.364], [7.475, 1.894, 15.292], [9.328, 0.309, 17.795], [7.012, 1.126, 23.738], [3.222, 4.005, 16.4], [1.733, 6.254, 15.26], [1.753, 6.698, 19.693], [5.262, 2.894, 18.052], [5.151, 4.539, 15.916], [1.75, 2.708, 16.044], [7.015, 4.583, 16.41], [5.886, 1.132, 10.7], [9.182, 3.108, 13.12], [8.744, 9.954, 14.062], [7.829, 6.861, 15.806], [8.236, 9.282, 12.349], [7.024, 2.487, 19.861], [7.349, 9.556, 16.376], [7.085, 4.012, 18.408], [10.478, 0.01, 20.126], [1.022, 3.979, 14.122], [3.739, 10.481, 14.744], [8.626, 0.414, 15.829], [5.159, 3.008, 14.601], [10.529, 2.56, 19.912], [5.276, 8.016, 18.024], [10.445, 5.321, 20.153], [8.799, 8.191, 18.111], [3.557, 8.846, 15.95]]}, "run_times": ["melt and quench of 2 cells with the learned potential PET-MAD, 64 runs (166 atoms): 2,000 to 5,212 s each on 4 vCPUs (AMD EPYC, Intel Xeon).", "r²SCAN relaxation, 128 runs (166 atoms): 101 to 847 s each on 16 vCPUs (AMD EPYC, Intel Xeon).", "HSE06 single point, 4 runs (166 atoms): 490 to 643 s each on 16 vCPUs (AMD EPYC)."]}